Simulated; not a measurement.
{"formula": "In2NpBr8", "space_group": "C2/m", "property": "magnetic ground state among collinear orders", "method": {"name": "r²SCAN+rVV10", "program": "dft", "known_error": "On compounds of Ce, Yb and the actinides in our tests, it told rightly whether a magnet has a net moment or is an antiferromagnet in 29 of 41, and gave moments to 30 of 43 that have no magnetic order."}, "notes": ["The moments are spins alone, and a site's is that within a sphere whose radius is about 0.4 of its atom's shortest bond.", "A label such as Br1 counts that element's sites, in the structure's order.", "The values with spin–orbit coupling rest on a further run, with no atom moved and the spins started along c. All the others leave it out. A small change in an actinide's spin doesn't show that the coupling matters little.", "A partly filled 5f shell has several states in r²SCAN, and a calculation can end in one that is up to 0.1 eV per atom above the lowest, with another gap and another ranking of the magnetic orders.", "The moments on neptunium are the spins alone, without the orbital moment, which opposes the spin and is usually as large or larger. The real moments on neptunium, and their order, may be quite different, or they may vanish.", "r²SCAN puts the filled 5f levels of neptunium too high and the empty ones too low, so the real gap may be much wider than r²SCAN's, as it was by 1.5 to 2 eV in our tests of three dioxides."], "caution": "Some of these results are doubtful; see the notes after them.", "structure": {"cell": {"a": 12.908, "b": 7.982, "c": 9.135, "beta": 119.68}, "sites": [["In", "4i", 0.0997, 0, 0.6574], ["Np", "2a", 0, 0, 0], ["Br", "4i", 0.2139, 0, 0.2776], ["Br", "4i", 0.315, 0, 0.7497], ["Br", "8j", 0.0793, 0.2402, 0.8459]], "relaxed_in": "r²SCAN+rVV10", "starting_structure": "a calculated one from the Alexandria database"}, "values": {"magnetic_order": "ferromagnetic", "kind_of_order_is_decided_in_this_method": false, "net_moment_μB_per_formula_unit": 3.0, "magnetisation_T": 0.086, "site_moments_μB": {"Np": 2.96, "Br1": -0.06}, "with_spin_orbit": {"sizes_of_spin_moments_μB": {"Np": 2.81}, "net_spin_moment_μB_per_formula_unit": 2.88}, "without_it_on_the_same_k_points": {"sizes_of_spin_moments_μB": {"Np": 2.96}, "net_spin_moment_μB_per_formula_unit": 3.0}, "list_of_orders": [{"order": "spins opposed in all of the Np–Np pairs at 7.59 Å and all at 9.09 Å", "energy_meV_per_magnetic_atom": -0.2}, {"order": "spins opposed in all of the Np–Np pairs at 7.59 Å and none at 9.09 Å", "energy_meV_per_magnetic_atom": -0.2}, {"order": "spins opposed in half of the Np–Np pairs at 7.59 Å and half at 9.09 Å", "energy_meV_per_magnetic_atom": -0.1}, {"order": "spins opposed in none of the Np–Np pairs at 7.59 Å and all at 9.09 Å", "energy_meV_per_magnetic_atom": 0.0}, {"order": "parallel spins", "energy_meV_per_magnetic_atom": 0}]}, "ground_state": {"method": "r²SCAN+rVV10", "program": "dft", "energy_above_hull_meV_per_atom": 159}, "notes_on_the_results": {"notes": ["By their coarse meshes of k-points, the list's energies can be several meV off.", "The crystal's relaxation moved far from the starting structure.", "The magnetic order is undecided, since the lowest states are too close to rank with confidence. One of them has opposed spins and no net moment, and the values are for another. The spins lie 7.6 Å or more apart and hardly couple, so they would be paramagnetic at all but the lowest temperatures.", "No state is clearly lower than this one, of those found from ten collinear starts. The list's distances and energies, per Np, are from rougher runs with fewer k-points, on the structure relaxed from parallel spins. With the full k-points, and relaxed only where that promised a gain, the best other state lies 0.1 meV per Np lower. That is so slight that parallel spins are shown by convention. The gap depends on the order: in r²SCAN+rVV10 and on the same k-points, another state, with opposed spins and no net moment, has a gap that is 0.12 eV wider. The list leaves out the state without moments, which lies at +2419."]}}